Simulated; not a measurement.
{"formula": "C13H9CoNO5", "space_group": "C2/c", "property": "Bader charges", "method": {"name": "r²SCAN+rVV10, with Bader's analysis of the density", "program": "our DFT code", "known_error": "In our tests on over 100 crystals, our DFT code's and VASP's mean charges of an element differed by 0.01 e in the median, and by about 0.3 e at most, in perchlorates, where our DFT code's match a calculation with all the electrons."}, "notes": ["Sites are numbered by element in the order of the structure's list, and are given only where an element's atoms differ by 0.05 e or more.", "A Bader charge is not an oxidation state: in a salt it's usually smaller, and in an alloy it also counts how the atoms share the space.", "Our own script averages the atoms' charges, and gives any maximum of the density on a bond between two like atoms of a non-metal or metalloid to those atoms.", "The remaining notes are on the crystal's structure and ground state.", "Without a U, the gap in r²SCAN+rVV10 of a compound with moments on an open d shell can be several times too narrow.", "r²SCAN+rVV10 can choose the wrong magnetic order, or give one to a crystal that really has none."], "caution": "The crystal's structure or ground state is in some doubt; see the notes after the results.", "values": {"mean_charges_e": {"N": -0.75, "H": 0.09, "Co": 1.49, "C": 0.32, "O": -1.15}, "charges_of_unlike_sites_e": {"H1": 0.14, "H2": 0.09, "H3": 0.14, "H4": 0.07, "H5": 0.05, "C1": 0.0, "C2": 0.46, "C3": 0.01, "C4": 1.73, "C5": -0.04, "C6": -0.03, "C7": -0.04, "O1": -0.71, "O2": -1.27, "O3": -1.26}, "mean_basin_volumes_Å3": {"N": 9.3, "H": 6.4, "Co": 8.8, "C": 10.3, "O": 14.2}}, "structure": {"cell": {"a": 19.941, "b": 9.177, "c": 6.992, "beta": 106.45}, "sites": [["N", "4e", 0, 0.2593, 0.25], ["H", "4e", 0, 0.6755, 0.25], ["H", "8f", 0.1125, 0.464, 0.8439], ["H", "8f", 0.1068, 0.2604, 0.3365], ["H", "8f", 0.1851, 0.1355, 0.2142], ["H", "8f", 0.1929, 0.2741, 0.638], ["Co", "4a", 0, 0, 0], ["C", "4e", 0, 0.5576, 0.25], ["C", "8f", 0.0617, 0.3304, 0.3003], ["C", "8f", 0.0625, 0.4805, 0.302], ["C", "8f", 0.1073, 0.1513, 0.8332], ["C", "8f", 0.1814, 0.2014, 0.918], ["C", "8f", 0.2137, 0.1875, 0.1224], ["C", "8f", 0.2183, 0.2637, 0.7963], ["O", "4e", 0, 0.1143, 0.25], ["O", "8f", 0.071, 0.143, 0.954], ["O", "8f", 0.0865, 0.1249, 0.6488]], "relaxed_in": "r²SCAN+rVV10", "starting_structure": "a measured one from the Crystallography Open Database"}, "ground_state": {"method": "r²SCAN+rVV10", "program": "our DFT code", "energy_above_hull_meV_per_atom": 252, "magnetic_order": "ferromagnetic", "kind_of_order_is_decided_in_this_method": false}, "notes_on_the_results": {"notes": ["The basins leave out 8% of the cell, where the density is under 0.001 electrons per bohr³.", "The remaining notes are on the crystal's structure and ground state.", "The crystal's relaxation moved far from the starting structure.", "The magnetic order is undecided, since the lowest states are too close to rank with confidence."]}, "run_times": {"this_property": ["Our DFT code, r²SCAN+rVV10 single point with Bader charges (58 atoms, 72 k-points, spin-polarised): 2.6 min on 16 vCPUs (AMD EPYC)."]}}